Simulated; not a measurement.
{"formula": "Ti3NbO8", "space_group": "P2/m", "property": "magnetic moments under pressure", "method": {"name": "r²SCAN+U (U = 1.4 eV on Ti), from cells of slightly less and more volume with the shape and atoms relaxed, at 0 K", "program": "dft", "known_error": "In our tests of r²SCAN on three strongly magnetic metals, the net moment's fall with pressure was within 12% of the measured one in two of them, but three times too small in YFe₂, and in 29 crystals whose d ln m/d ln V was 1 or more, another meta-GGA found no magnetic order in half, and typically differed by a factor of two in the rest."}, "notes": ["The remaining notes are on the crystal's structure and ground state.", "r²SCAN+U can choose the wrong magnetic order, or give one to a crystal that really has none."], "caution": "Some of these results are doubtful; see the notes after them.", "values": {"log_moment_slope_with_log_volume": null, "hydrostatic_bulk_modulus_GPa": null}, "structure": {"cell": {"a": 4.66, "b": 2.983, "c": 9.328, "beta": 90.57}, "sites": [["Ti", "1a", 0, 0, 0], ["Ti", "2n", 0.496, 0.5, 0.759], ["Nb", "1c", 0, 0, 0.5], ["O", "2m", 0.2992, 0, 0.6553], ["O", "2m", 0.3103, 0, 0.1498], ["O", "2n", 0.1906, 0.5, 0.903], ["O", "2n", 0.2102, 0.5, 0.3974]], "relaxed_in": "r²SCAN+U (U = 1.4 eV on Ti)", "starting_structure": "a calculated one from the Materials Project"}, "ground_state": {"method": "r²SCAN+U", "program": "dft", "energy_above_hull_meV_per_atom": 17, "magnetic_order": "ferromagnetic", "kind_of_order_is_decided_in_this_method": false}, "notes_on_the_results": {"notes": ["Under pressure the cell's shape doesn't follow smoothly, so the numbers that follow may be far off, and don't count as results. With 2% less and more volume (steps of 0.02 in ln V), and the shape and atoms relaxed, in the same magnetic order, the pressure changes by +4.80 and −3.53 GPa, which is a bulk modulus of 208 GPa. Each 1% of volume changes a by 0.33%, b by 0.34% and c by 0.34%, and the angles too. The integral of the spin density's size, which is 0.06 μB per atom, changes by −12.36% when squeezed and by +81.99% when stretched. Those make no single slope, as where the spin state changes. The squeezed side alone gives a d ln m/d ln V of 6.18 and the stretched side 41.00, and neither counts as a result.", "The remaining notes are on the crystal's structure and ground state.", "Another structure of this formula, one from the Materials Project in space group C2/m, lies 10 meV per atom below the crystal.", "The magnetic order is undecided, since the lowest states are too close to rank with confidence.", "The ground state's Fermi level lies about 0.6 eV above a gap of about 2.1 eV, with 1 electron between them for every 12 atoms.", "The crystal comes out as a metal with its U, which suits insulators: a U favours moments, and an order of charges or orbitals that would open a gap can be missed."]}, "run_times": {"this_property": ["r²SCAN+U relaxation in a fixed cell, 9 runs (12 atoms, 672 k-points, spin-polarised): from 33 s (3 steps) to 84 s (6 steps) on 16 vCPUs (AMD EPYC), summing to 9.5 min."]}}